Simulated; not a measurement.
{"formula": "La2Ni3RhAs4", "space_group": "P-4m2", "property": "plasma frequency and Fermi velocity", "method": {"name": "r²SCAN", "program": "The DFT code and BoltzTraP2 26.3.1", "known_error": "In our tests on 28 metals, its plasma frequencies missed the measured ones by 13% in the median and were mostly too high, most of all in the magnets Fe and FeSn, at 1.7 and 2.6 times the measured."}, "notes": ["BoltzTraP2 interpolated the bands from 5060 irreducible k-points. The sums over the Fermi surface are at 300 K, without spin–orbit coupling. The plasma frequency is Drude's, unscreened. All electrons are taken to have one mean free path λ, which isn't calculated. Correlations that make electrons heavier are left out.", "These are the figures of the magnetic order that is given, and can change much with that order.", "The remaining notes are on the crystal's structure and ground state.", "r²SCAN can give a metal moments that are too large, or that the real one lacks, and can choose the wrong order."], "caution": "The crystal's structure or ground state is in some doubt; see the notes after the results.", "values": {"plasma_frequency_eV": 3.01, "rms_fermi_velocity_1e5_m_per_s": 4.01, "resistivity_times_mean_free_path_1e-16_ohm_m2": 26.7, "lowest_plasma_frequency_eV": 2.58, "highest_plasma_frequency_eV": 3.2, "resistivity_times_mean_free_path_along_best_axis_1e-16_ohm_m2": 22.7, "resistivity_times_mean_free_path_along_worst_axis_1e-16_ohm_m2": 41.0, "spin_polarisation_of_current_percent": 46}, "structure": {"cell": {"a": 4.26, "c": 9.62}, "sites": [["La", "2g", 0, 0.5, 0.2533], ["Ni", "1a", 0, 0, 0], ["Ni", "2g", 0, 0.5, 0.6123], ["Rh", "1b", 0.5, 0.5, 0], ["As", "1c", 0.5, 0.5, 0.5], ["As", "1d", 0, 0, 0.5], ["As", "2g", 0, 0.5, 0.8621]], "relaxed_in": "r²SCAN", "starting_structure": "a calculated one from the Alexandria database"}, "ground_state": {"method": "r²SCAN", "program": "dft", "energy_above_hull_meV_per_atom": 25, "magnetic_order": "ferromagnetic", "kind_of_order_is_decided_in_this_method": false}, "notes_on_the_results": {"notes": ["The plasma frequency is 3.20 eV in the ab plane and 2.58 along c, with a root mean square of 3.01.", "The resistivity times λ is 22.7 × 10⁻¹⁶ Ω m² in the ab plane and 41.0 along c, with a harmonic mean of 26.7.", "The mean plasma frequency is 2.57 eV for the majority spin and 1.57 eV for the minority spin, which add in squares. In these sums the two spins have 0.17 and 0.21 states per eV and atom, with root-mean-square velocities of 5.08 and 2.83 × 10⁵ m/s. With one relaxation time, the current's spin polarisation is 46%, in favour of the majority spin.", "The remaining notes are on the crystal's structure and ground state.", "The magnetic order is undecided, since the lowest states are too close to rank with confidence."]}, "run_times": {"this_property": ["r²SCAN single point with band energies, 21 runs (10 atoms, 512 k-points, spin-polarised): from 31 s (bands at 56 k-points) to 78 s (bands at 635 k-points) on 16 vCPUs (AMD EPYC), summing to 21 min.", "BoltzTraP2, band interpolation and Boltzmann transport, 5 runs (10 atoms, 12 bands): from 5 s (56 irreducible k-points) to 46 s (1,904 irreducible k-points) on 4 vCPUs (Intel Xeon), summing to 86 s.", "BoltzTraP2, band interpolation and Boltzmann transport (10 atoms, 12 bands, 5,060 irreducible k-points): 2.0 min on 32 vCPUs (AMD EPYC).", "Together these used 6.8 vCPU-hours."]}}